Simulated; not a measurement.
{"formula": "V3Co", "space_group": "Pm-3n", "property": "vacancy", "of": {"defect": "Co vacancy", "charge": 0}, "method": {"name": "r²SCAN supercell, relaxed in a fixed cell", "program": "dft", "known_error": "In 25 pure metals the vacancy's energy was 0.3 eV from the measured one on average and up to 1.1 eV off; no alloy or metallic compound was checked, and of magnetic compounds only two oxides, whose O vacancies were 0.3 and 0.9 eV too high."}, "notes": ["It is in a supercell of 72 atoms that repeats every 10.3 Å.", "In the compound the chemical potential of Co is at most its element's, and wherever it is lower, the vacancy costs less by as much."], "structure": {"cell": {"a": 4.616}, "sites": [["V", "6c", 0.25, 0, 0.5], ["Co", "2a", 0, 0, 0]], "relaxed_in": "r²SCAN", "starting_structure": "a calculated one from the Materials Project"}, "values": {"formation_energy_with_its_atom_put_in_its_element_eV": 3.85, "the_same_with_no_atom_moved_eV": 3.87, "element_as": "ferromagnetic fcc Co (space group Fm-3m, lower in r²SCAN than its usual form)", "change_of_net_moment_muB": 0.0}, "ground_state": {"method": "r²SCAN", "program": "dft", "energy_above_hull_meV_per_atom": 0, "magnetic_order": "none"}, "notes_on_the_results": {"notes": ["Relaxing moves the nearest atoms: 12 V by 0.02 Å outwards on average.", "A learned potential (PET-OMat) gave DFT its first guess, and found no other low minimum by pushing the atoms around this vacancy."]}, "run_times": {"this_property": ["The learned potential PET-OMat, relaxations of a supercell with a vacancy (71 atoms, 1 defect position): 20 s on 16 vCPUs (Intel Xeon).", "r²SCAN relaxation in a fixed cell, 2 runs (3×3×3 k-mesh): 2.1 min (71 atoms, 4 steps) and 2.5 min (72 atoms, 3 steps) on 16 vCPUs (AMD EPYC).", "r²SCAN single point, 4 runs (71 atoms): from 63 s (3×3×3 k-mesh) to 11 min (3×3×3 k-mesh, spin-polarised) on 16 vCPUs, summing to 29 min.", "r²SCAN single point, 2 runs (8 atoms): 18 s (1,458 k-points) and 54 s (243 k-points) on 4 vCPUs (AMD EPYC).", "Together these used 9.1 vCPU-hours.", "Its runs, timed or not, include those on the perfect crystal, but not any shared ones behind its element's energy."]}}